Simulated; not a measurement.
{"formula": "La4RhGa", "space_group": "C2/c", "property": "magnetic ground state among collinear orders", "method": {"name": "r²SCAN", "program": "dft", "known_error": "On metals with no moment on V to Ni or in an f shell in our tests, it told rightly whether a magnet has a net moment or is an antiferromagnet in 4 of 7, gave moments to 7 of 18 that have no magnetic order, and made weak magnets' moments several times too large. Its competing phases and elements may have used any of our builds. Put on one zero, their energies agreed within 0.13 meV per atom in nine of ten, but about one magnetic run in fifty ended in another state."}, "notes": ["The moments are spins alone, and a site's is that within a sphere whose radius is about 0.4 of its atom's shortest bond.", "A label such as La1 counts that element's sites, in the structure's order."], "caution": "Some of these results are doubtful; see the notes after them.", "structure": {"cell": {"a": 9.029, "b": 14.28, "c": 6.314, "beta": 119.27}, "sites": [["La", "8f", 0.1211, 0.1892, 0.0823], ["La", "8f", 0.2178, 0.4327, 0.3252], ["Rh", "4e", 0, 0.0059, 0.25], ["Ga", "4e", 0, 0.6225, 0.25]], "relaxed_in": "r²SCAN", "starting_structure": "a calculated one from the Alexandria database"}, "values": {"magnetic_order": "ferromagnetic", "kind_of_order_is_decided_in_this_method": false, "net_moment_μB_per_formula_unit": 0.27, "magnetisation_T": 0.018, "site_moments_μB": {"La1": 0.06}, "spin_polarisation_at_fermi_level_percent": -6, "list_of_orders": [{"order": "parallel spins", "energy_meV_per_magnetic_atom": 0}, {"order": "no moments", "energy_meV_per_magnetic_atom": 2.5}]}, "ground_state": {"method": "r²SCAN", "program": "dft", "energy_above_hull_meV_per_atom": 47}, "notes_on_the_results": {"notes": ["By their coarse meshes of k-points, the list's energies can be several meV off.", "The polarisation is averaged over about 0.1 eV, and is negative since it favours the minority spin.", "The magnetic order is undecided, since the lowest states are too close to rank with confidence. The values are for one of them. DFT often gives a metal weak moments that the real one lacks, so this one's may not be real.", "No state is clearly lower than this one, of those found from seven collinear starts. The list's distances and energies, per magnetic atom, are from rougher runs with fewer k-points, on the structure relaxed from parallel spins. With the full k-points, and relaxed only where that promised a gain, the best other state lies 2.2 meV per magnetic atom higher. One rougher run, whose opposed spins are slight within the atomic spheres, ended 2.0 meV per magnetic atom above parallel spins, and isn't counted among the other states. The atoms that count as magnetic here are half of the La."]}}